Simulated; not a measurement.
{"fragment": "Cp", "formula": "C5H5", "abbreviations": {"Cp": "cyclopentadienyl, C5H5"}, "face": "β-Mo₂N(001)", "about": "Part of a network of reactions for the thermal atomic layer deposition of Mo2N on itself. The slab was cut from the crystal at rev-vdW-DF2's lattice (a = 4.244, c = 7.987 Å), and is 10.3 Å thick, with its lowest 67% of atoms held and Mo and N outermost. In rev-vdW-DF2 it had the lowest surface energy of 12 endings with the film's own formula, of 8 low-index faces that aren't polar, each in its smallest cell. In rev-vdW-DF2's tests of this slab with Cl, CO and an adatom, a finer k-mesh than the energies' moved an energy of adsorption by up to 0.03 eV (1.3%), a wider cell (where the site was the same) by 0.01 eV (0.4%), and more held layers by 0.01 eV (0.6%), where the percentages are of those energies' mean size. In rev-vdW-DF2 3.5% of the bulk crystal's phonon modes are imaginary, down to 125i cm⁻¹, so it may distort, though this slab didn't. By that functional's static energies this ending would take up more N wherever the film is stable, so a lone fragment here binds to a face that would probably be partly covered. Vibrations are taken on a rigid slab, so by the reduced mass the stretch of a bond to one of its N, other than H's, can be a quarter or more too low. The film is taken to be this form of the crystal, though it may grow in another, or be amorphous.", "method": "Plane-wave PAW DFT. rev-vdW-DF2 made the structures and vibrations, from starts that learned potentials proposed, and r²SCAN+rVV10, optB88-vdW and RPBE are single points on those structures. optB88-vdW is close kin to rev-vdW-DF2, so their agreement shows little, and RPBE has no dispersion, so it binds large fragments too weakly. A star marks what is adsorbed. Each fragment is alone in its cell on a clean face, where a film that grows is crowded and rough. Energies are electronic, with no zero-point energy unless they say so. The slab is Mo72N36, with its lowest 72 atoms held, in a cell of 1.08 nm² by 27.5 Å, with a dipole correction. Its k-mesh is 2×2 shifted for structures and 3×3 shifted for energies, which are extrapolated from a Gaussian smearing of 0.2 eV. Each energy had a search for lower electronic states. rev-vdW-DF2's also tested for a magnet, and the other methods have spin only where it found one. Free molecules and solids were relaxed in rev-vdW-DF2 too, in cells and meshes of their own, and each method has one cutoff for them and the slab. Atoms count as bonded within 1.22 times the sum of their covalent radii plus 0.1 Å, and hollows of different stacking aren't told apart. Wavenumbers are with the slab held still, so by the reduced mass the stretch of a bond to one of its atoms is too low, by up to about half where that atom is much the lighter.", "search": "The learned potential PET-MAD relaxed 112 starts, which were made by docking it at random sites. It then tried 96 changes to the lowest. Another learned potential relaxed 144 more starts. DFT relaxed 4 of the proposed structures.", "known_errors": ["Against 9 binding energies of H, O and small molecules on Ru, Rh and Ir, derived from measurements, the mean absolute error was 0.33 eV (29% of the mean size) in rev-vdW-DF2, 0.49 (43%) in r²SCAN+rVV10, 0.33 (29%) in optB88-vdW and 0.29 (25%) in RPBE. In rev-vdW-DF2, all of them were too strong. RPBE's error is mostly that of NH₃ and two alkanes, which it binds too weakly or not at all. In rev-vdW-DF2, 7 differences between them of over 0.2 eV (0.61 on average) were 25% off, and 100% had the right sign. So rev-vdW-DF2 missed our pass mark (0.2 eV and 25%, with differences under 50% off and 85% right in sign). Trends between faces are barely tested. No measured case had a halogen, a precursor or a large ligand, or was on Mo or a compound.", "A random 75 early fragments were searched again, about three times as hard and from another seed. In rev-vdW-DF2 that found a state over 0.1 eV lower (3% of a mean formation energy) in 6 of them, by at most 0.8 eV. The larger ones among them had had about 50 to 65 starts on PET-MAD, where later ones have 112."], "first_starts_that_became_something_else_on_PET-MAD": {"cyclo[CCHCHCHCH]* + H*": 8}, "formation_energy_eV": {"reaction": "5 CH4(g) → (Cp)* + 7.5 H2(g)", "rev-vdW-DF2": 3.85, "r²SCAN+rVV10": 4.45, "optB88-vdW": 3.91, "RPBE": 5.86, "range": "2.01 eV, 44% of their mean size (0.60 eV without RPBE)", "signs": "agree"}, "in_rev-vdW-DF2": {"bonded": "C to 1 Mo (×2); C to 2 Mo (×2); H to 1 Mo (×2)", "bonds_to_the_slab_Å": {"C1–Mo(s)": [2.36], "C5–Mo(s)": [2.37], "C7–Mo(s)": [2.36, 2.39], "H8–Mo(s)": [2.13], "C9–Mo(s)": [2.31, 2.46], "H10–Mo(s)": [2.15]}, "own_bonds_Å": {"C1–C3": 1.42, "C3–C5": 1.41, "C5–C7": 1.47, "C1–C9": 1.47, "C7–C9": 1.48}, "bader_charge_e": -0.77, "bader_charges_e": {"C1": -0.18, "C3": -0.01, "C5": -0.19, "C7": -0.26, "C9": -0.27}, "work_function_eV": {"clean": 4.15, "with_it": 3.79}, "d_band_centre_of_the_bonded_atoms_when_clean_eV": -0.3, "largest_move_of_a_slab_atom_Å": 0.14, "wavenumbers_cm-1": "141 157 206 216 260 301 540 557 667 695 772 800 860 877 888 911 992 1030 1044 1049 1150 1230 1280 1365 1379 2581 2604 3095 3107 3120", "poses_and_their_eV_above_it_on_the_structures_mesh": [["C to 1 Mo (×2); C to 2 Mo (×2); H to 1 Mo (×2)", 0.0], ["C to 1 Mo (×4)", 0.06]], "structure_Å": "C1 0.00 0.00 2.09; H2 1.00 0.20 2.48; C3 -1.16 0.69 2.50; H4 -1.15 1.66 3.00; C5 -2.33 -0.01 2.15; H6 -3.32 0.18 2.56; C7 -1.91 -1.26 1.51; H8 -2.49 -2.20 1.77; C9 -0.44 -1.27 1.50; H10 0.12 -2.20 1.85; Mo(s) 0.29 0.31 -0.24; Mo(s) -2.59 0.28 -0.19; Mo(s) -2.64 -2.58 -0.32; Mo(s) 0.31 -2.59 -0.25"}, "run_times": ["a search for a fragment's poses with the learned potential PET-MAD (118 atoms): 916 s on 16 vCPUs (AMD EPYC).", "relaxations with a learned potential, and not DFT (118 atoms): 19 s on one shared H100.", "rev-vdW-DF2 relaxation of a slab, 5 runs (108 to 118 atoms): 56 to 632 s each on 16 vCPUs (AMD EPYC, Intel Xeon).", "rev-vdW-DF2 single point on a slab, with a search for lower electronic states, 4 runs (108 to 118 atoms): 31 to 1,487 s each on 16 vCPUs (AMD EPYC, Intel Xeon).", "r²SCAN+rVV10 single point on a slab, with a search for lower electronic states, 2 runs (108 to 118 atoms): 227 to 504 s each on 16 vCPUs (AMD EPYC, Intel Xeon).", "optB88-vdW single point on a slab, with a search for lower electronic states, 2 runs (108 to 118 atoms): 95 to 136 s each on 16 vCPUs (AMD EPYC, Intel Xeon).", "RPBE single point on a slab, with a search for lower electronic states, 2 runs (108 to 118 atoms): 87 to 122 s each on 16 vCPUs (Intel Xeon).", "rev-vdW-DF2 force constants of an adsorbate by finite differences in the DFT code, 2 runs (118 atoms): 632 to 1,176 s each on 16 vCPUs (AMD EPYC, Intel Xeon)."]}